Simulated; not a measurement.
{"formula": "K2PuW3O12", "space_group": "R-3m", "property": "relaxed structure and formation energy", "method": {"name": "r²SCAN+U (U = 1 eV on Pu and 3 eV on W)", "program": "dft", "known_error": "On 18 oxides and halides of Np and Pu in our tests, each left out of the fit of its elements' energies, it missed measured formation enthalpies by 0.04 eV per atom on average, but, partly against estimated enthalpies, it put some halides 0.05 to 0.27 too low."}, "notes": ["A learned potential took the relaxation's first steps, and DFT finished it. No distortion of lower symmetry was looked for, except any that an order of spins or orbitals brings, so the crystal may be unstable against one.", "The values with spin–orbit coupling rest on a further run, with no atom moved and the spins started along c. All the others leave it out.", "The hull is built from a list of measured and predicted phases of these elements, in the same method. Most of those were relaxed by a learned potential and then loosely by DFT, which in a few left the potential's cell as it was.", "The energies of the metals with a U, and of O₂, F₂ and Cl₂, each have a shift that is fitted to measured formation enthalpies.", "The density takes Pu's mass number as 244.", "A label such as O1 counts that element's sites, in the structure's order.", "The formation energy is relative to bcc K, Pu's fitted energy, W's fitted energy and O₂'s fitted energy.", "Our list of phases has no other structure of this formula, so none was compared.", "The moments on plutonium are the spins alone, without the orbital moment, which opposes the spin and is usually as large or larger. The real moments on plutonium, and their order, may be quite different, or they may vanish.", "Plutonium has no stable isotope, so this crystal is radioactive.", "Its gap is called direct or indirect in the zone of the magnetic cell, which is twice as large as the crystal's primitive cell and folds its bands.", "The formation energy isn't corrected for spin–orbit coupling.", "In our tests on NpO₂ and PuO₂, the gap in r²SCAN+U was 0.9 to 1.4 eV too narrow (against the measured gaps in McCleskey et al., J. Appl. Phys. 113, 013515, 2013).", "With spin–orbit coupling a gap in r²SCAN+U is usually too narrow, so it needn't be nearer the real one than the gap without.", "r²SCAN+U can choose the wrong magnetic order, or give one to a crystal that really has none."], "caution": "Some of these results are doubtful; see the notes after them.", "values": {"formation_energy_eV_per_atom": -2.433, "energy_above_hull_meV_per_atom": 80, "band_gap_eV": 1.79, "gap_is_direct": false, "least_direct_gap_eV": 1.92, "density_g_per_cm3": 6.05, "volume_Å3_per_atom": 16.25, "magnetic_order": "antiferromagnetic", "kind_of_order_is_decided_in_this_method": true, "net_moment_μB_per_formula_unit": 0.0, "band_gap_with_spin_orbit_eV": 1.57, "dimensions_of_bonding": 3, "is_polar": false, "nearest_neighbours_Å": {"W–O": 1.89, "Pu–O": 2.22, "K–O": 2.81}, "neighbours": {"K": "3 O at 2.81 Å [KO₃, with angles of 96°; 3 more O at 3.45 Å]", "Pu": "6 O at 2.22 Å [PuO₆ octahedron]", "W": "6 O (2 at 1.89 and 4 at 1.92 Å) [WO₆ octahedron]", "O1": "2 W at 1.92 Å (148° apart)", "O2": "1 W at 1.89 Å, 1 Pu at 2.22 Å and 1 K at 2.81 Å"}, "shortest_distances_of_other_pairs_Å": {"W–W": 3.69, "Pu–W": 3.76, "K–W": 3.93}, "lowest_mixture_of_other_formulas": [{"formula": "K2W4O13", "space_group": "P1", "share_of_atoms": 0.528, "formation_energy_eV_per_atom": -2.277, "structure_is_from": "the Materials Project"}, {"formula": "K2W2O7", "space_group": "P2_1/c", "share_of_atoms": 0.306, "formation_energy_eV_per_atom": -2.32, "structure_is_from": "the Materials Project"}, {"formula": "PuO2", "space_group": "Fm-3m", "share_of_atoms": 0.167, "formation_energy_eV_per_atom": -3.613, "structure_is_from": "the Materials Project"}], "energy_above_that_mixture_meV_per_atom": 80}, "structure": {"cell": {"a": 7.378, "c": 18.616}, "sites": [["K", "6c", 0, 0, 0.3441], ["Pu", "3a", 0, 0, 0], ["W", "9d", 0.5, 0, 0.5], ["O", "18h", 0.1207, 0.8793, 0.1784], ["O", "18h", 0.1442, 0.8558, 0.9336]], "relaxed_in": "r²SCAN+U (U = 1 eV on Pu and 3 eV on W)", "before_relaxation": {"source": "a calculated one from the Alexandria database", "space_group": "R-3m", "cell": {"a": 7.477, "c": 18.848}, "sites": [["K", "6c", 0, 0, 0.3425], ["Pu", "3a", 0, 0, 0], ["W", "9d", 0.5, 0, 0.5], ["O", "18h", 0.1217, 0.8783, 0.1808], ["O", "18h", 0.1404, 0.8596, 0.934]]}}, "notes_on_the_results": {"notes": ["Through its 6 O, Pu shares corners with 6 W. Through its 6 O, W shares corners with 2 Pu and 4 W (W–O–W 148°). That count leaves out K.", "The spins lie 7.4 Å or more apart and hardly couple, so they would be paramagnetic at all but the lowest temperatures.", "An order of the f orbitals strains the crystal by up to 1.0% and shifts atoms by up to 0.10 Å, which is averaged out in the structure that is given.", "Occupations of the f and d shells' natural orbitals, out of 1 for each spin, with U = 1 eV on Pu and 3 eV on W: Pu, majority 0.99 × 2, 0.98 × 2, 0.16, 0.15, 0.08 and minority 0.12 × 2, 0.10, 0.04 × 3, 0.00; W, 0.40, 0.38, 0.34 × 2, 0.31 in both spins. These 5f orbitals are found without spin–orbit coupling, which would mix them, so the real states are combinations of them.", "The electrons with a U may settle in several states, and this is the lowest that a search found in this cell. The orbitals with a U have less symmetry than the starting structure, and the atoms were free to follow. An order of f orbitals can distort a crystal far more here than it really does.", "Its band edges weren't searched for again with spin–orbit coupling, so its gap with that may be too wide."]}, "run_times": {"relaxation_and_ground_state": ["The learned potential PET-OMat, first guess at the structure, which DFT may not use (18 atoms): 9 s on 4 vCPUs (AMD EPYC).", "r²SCAN+U single point, 9 runs (18 atoms, spin-polarised): from 36 s (3×3×3 k-mesh) to 86 s (48 k-points, light settings) on 4 vCPUs (Intel Xeon), summing to 9.7 min.", "r²SCAN+U single point, 7 runs (36 atoms, spin-polarised, light settings): from 16 s (18 k-points) to 59 s (24 k-points) on 16 vCPUs, summing to 4.1 min.", "r²SCAN+U search for the lowest filling of the orbitals, 3 runs (spin-polarised, light settings): from 74 s (36 atoms, 4 k-points) to 4.7 min (18 atoms, 2×2×2 k-mesh) on 4 vCPUs (Intel Xeon), summing to 7.2 min.", "r²SCAN+U relaxation, 6 runs (spin-polarised): from 54 s (18 atoms, 5×5×5 k-mesh, 2 steps) to 2.2 min (18 atoms, 3×3×3 k-mesh, 9 steps) on 16 vCPUs, summing to 8.8 min.", "r²SCAN+U single point with band energies, 3 runs (36 atoms, spin-polarised): from 49 s (15 k-points, bands at 10 k-points) to 2.4 min (64 k-points, bands at 54 k-points) on 16 vCPUs (Intel Xeon), summing to 5.3 min.", "r²SCAN+U+SOC single point with band energies (36 atoms, 15 k-points, bands at 10 k-points): 10 min on 16 vCPUs (Intel Xeon).", "Together these used 8.7 vCPU-hours."]}}